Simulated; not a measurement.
{"formula": "AgAu6Zn4", "space_group": "I-42m", "property": "electric field gradients and quadrupole couplings", "method": {"name": "r²SCAN", "program": "dft", "known_error": "These runs use's own PAW data, which differ from the ground state's."}, "notes": ["The gradients are for atoms at rest. Vzz is the tensor's principal value of largest size. A coupling is the size of eQVzz/h, for the isotope's tabulated quadrupole moment Q (Stone, IAEA, INDC(NDS)-0833, 2021). A site's number counts its element's sites in the structure's order.", "Spin–orbit coupling is left out, which can move the gradients at and beside Au. In our tests it moved some heavy elements' by next to nothing, and Bi's in Bi₂Se₃ by over half."], "caution": "Some of these results are doubtful; see the notes after them.", "structure": {"cell": {"a": 5.344, "c": 13.415}, "sites": [["Ag", "2a", 0, 0, 0], ["Au", "4c", 0, 0.5, 0], ["Au", "8i", 0.2313, 0.2313, 0.1747], ["Zn", "8i", 0.2147, 0.2147, 0.3647]], "relaxed_in": "r²SCAN", "starting_structure": "a calculated one from the Alexandria database"}, "values": {"sites": {"Ag": {"Vzz_1e21_V_per_m2": 4.53, "asymmetry": 0.0}, "Au1": {"Vzz_1e21_V_per_m2": 17.1, "asymmetry": 0.56, "Vzz_axis": "at right angles to c", "isotope": "197Au", "quadrupole_coupling_size_MHz": 227, "highest_NQR_line_MHz": 119}, "Au2": {"Vzz_1e21_V_per_m2": -9.23, "asymmetry": 0.32, "Vzz_axis": "at 13° to its shortest bond (to Zn)", "isotope": "197Au", "quadrupole_coupling_size_MHz": 122, "highest_NQR_line_MHz": 62.1}, "Zn": {"Vzz_1e21_V_per_m2": 3.36, "asymmetry": 0.2, "isotope": "67Zn", "quadrupole_coupling_size_MHz": 9.91, "highest_NQR_line_MHz": 2.95}}}, "ground_state": {"method": "r²SCAN", "program": "dft", "energy_above_hull_meV_per_atom": 93, "magnetic_order": "none"}, "notes_on_the_results": {"notes": ["By Löwdin's projections in the DFT code, Au1's d orbitals hold 9.79 electrons, and dxy + dx²−y² − (dxz + dyz)/2 − dz² is −0.03, with z along the axis of Vzz; Au2's d orbitals hold 9.80 electrons, and dxy + dx²−y² − (dxz + dyz)/2 − dz² is +0.01, with z along the axis of Vzz. These counts move charge from anions to cations, so they compare only between sites with like neighbours, and to about 0.03 electron. A positive imbalance makes Vzz more positive, but uneven p orbitals, which aren't counted, often outweigh it.", "The gradient at Au1 and Au2 is less sure than the known error says. Those of linear gold(I) were 11 to 38% too small, and those of square-planar gold(III) up to 1.9 mm/s off, most of all where the measured one is near zero.", "At Ag and Zn, a coarser mesh of k-points may change the gradient by up to a quarter, or by 0.04 × 10²¹ V/m² where it is small."]}, "run_times": {"this_property": ["r²SCAN single point with electric field gradients (11 atoms, 972 k-points): 44 s on 4 vCPUs (Intel Xeon).", "r²SCAN single point with electric field gradients on a coarser k-mesh as a check (11 atoms, 512 k-points): 35 s on 4 vCPUs (Intel Xeon).", "r²SCAN single point (11 atoms, 512 k-points): 76 s on 4 vCPUs (Intel Xeon).", "Together these used 10 vCPU-minutes."]}}